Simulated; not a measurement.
{"subject": "A step of wet etching: the Ge–O bond of Ge(OH)₃–OSiH₃, attacked in water by H₃O⁺ (hydrolysis), with 3 further water molecules", "context": "The cluster is a free molecule that stands for one site of SiGe's oxide, with no lattice to hold it. The etchant is met in acid baths. Clusters and etchants are crossed systematically, so this needn't be a workable etch, and one step's rate isn't a film's etch rate.", "cluster_smiles": "[OH][Ge:1]([OH])([OH])[O:2][SiH3]", "etchant_smiles": "[OH3+:3]", "numbered_atoms": "1 is the centre, 2 leaves it, and 3 or an atom like it attacks. Protons on N, O, S and halogens are free to move, so the names are of the starting forms.", "total_charge": 1, "method": {"search": "A learned potential (OrbMol-v2), with a correction for the solvent that we fitted to DFT, searched at random for the complexes, intermediates and saddles, with protons passing directly or by way of the other molecules. It kept only paths on which the named etchant breaks the named bond, though a water may bind the centre too, and which leave the cluster's other bonds whole. So an attack by another of the molecules, on another bond or on a capping group may be faster. Most of that search ran on a quicker network that we taught to copy the potential, which then refined the lowest. All structures are closed shells, so no path by way of radicals, or of the solid's own electrons and holes, was searched.", "structures_and_vibrations": "B3LYP-D4 in PySCF, in a C-PCM continuum of water with SMD's radii (but at least 2 Å for metals), then converged the lowest candidates, followed each saddle downhill to both its ends by relaxations in short steps, and gave the vibrations, by differences of its forces. Its basis is def2-SVP on H to F, and def2-TZVP on heavier atoms without the main groups' f functions, with diffuse functions on N, chalcogens and halogens. Every structure, vibration and energy here is from DFT or beyond. ", "energies": "Final energies are single points by PySCF, in the def2-TZVPD basis with density fitting, in SMD's continuum of water at 25 °C, with SMD18's radii for Br and I and at least 2 Å for each metal. Elements past Kr have def2's scalar-relativistic core potentials, and there is no other relativity, no spin–orbit coupling and no counterpoise correction. The second continuum is C-PCM, with 1.2 times the van der Waals radii (1.32 Å for H, and at least 2.4 Å for metals) and no surface tensions. The values in a vacuum are on the same structures. There most ions with two or more negative charges don't bind their last electrons, which only the basis holds in. CCSD(T) is a composite estimate of its basis limit in a vacuum, with ωB97M-V's solvation energy added: Hartree–Fock in quadruple zeta, MP2's correlation extrapolated from triple and quadruple zeta (both by PySCF), and Psi4's DLPNO-CCSD(T) less its local MP2 in triple zeta, with its normal cut-offs, but for a tight one on pairs and looser ones on triples. The bases are jun-cc-pV(n+d)Z for H, B to F and Al to Cl, cc-pwCVnZ for the d block, and aug-cc-pwCVnZ less its highest diffuse shell for the heavier p block, with core potentials from Cu on. The d block's outer cores and the heavier p block's d shells are correlated, and other cores are frozen. On 14 small reactions of ours, the local approximation was 0.014 eV (0.6% of their mean size) from canonical CCSD(T) on average, and at most 0.04 eV (3%), and bound every complex a little too weakly.", "charges_and_bond_orders": "Charges, Wiberg's bond orders (both in intrinsic atomic orbitals) and frontier levels are ωB97M-V's in SMD. Atoms are numbered by their lines in that point's own structure, and angles are in degrees.", "free_energies": "A free energy adds to each method's energy the zero-point and thermal terms of a rigid rotor and harmonic oscillator, with Grimme's free-rotor entropy for soft modes, at 1 mol/L. Each state is the lowest arrangement that was found for it, with no symmetry number or entropy of conformers, so values are for one bond. Changes of conformer and of hydrogen bonds, the moves of protons away from an intermediate's centre or within the reactants' and products' complexes, and a metal's uptake of water are all taken to be fast.", "barriers_and_rates": "The barrier is the largest rise in free energy along the path, from the separate reactants, their complex, or any intermediate that is reached before that rise's top. B3LYP-D4, with estimated thermal terms, judges which minima off the path are so reached. But where such a minimum seemed deep enough to raise the barrier, and its way in lay within about 30 kJ/mol of that top, ωB97M-V at 25 °C settles it for all methods. Every method's barrier is along the path that is lowest by ωB97M-V, which needn't be its own lowest. Rates are Eyring's, with no tunnelling or recrossing. The continuum is that of pure water at 25 °C at every temperature, which is a rough stand-in for a hot or concentrated bath, and its own entropy is counted in the energy. Bringing molecules together costs a gas's entropy here, so a barrier from the separate reactants probably grows too fast with temperature, by roughly 15 kJ/mol in 100 K, and these rates give no reliable activation energy."}, "known_errors": "These calculations missed their check against measurements, in every method. On 31 measured rates of molecules in water, ωB97M-V's barriers are 13 kJ/mol (17%) off on average, which is over a hundredfold in rate. It orders 49 of 53 clearly different pairs of molecules' rates rightly, but its differences are about as far off as the measured ones are large. Against 19 etch rates of Si, Ge and their compounds, each taken as one site's barrier, it's 27 kJ/mol (30%) off, and orders only 16 of 21 clear pairs rightly, so it doesn't predict selectivities. Its 22 activation energies are 30 kJ/mol (51%) too low on average. No molecule tested an oxidation, fluoride's attack on Si, or any bond of Si or Ge but Si–O, and nothing tested HfO₂, ZrO₂, a low-k film or any III–V compound but AlN. H₃O⁺ has to stay beside the bond, and one of its own few waters attacks, so its barrier is probably higher than in a bath. Water's own path also runs in such a bath, so a barrier above water's doesn't mean that this etchant slows the step. In our own tests, three new searches in place of the one, with an earlier and less thorough way of following them up, moved 102 barriers by 4 kJ/mol (6%) on average, 13 of them by over 10, and by at most 26. Converging and vibrating the structures again in a triple-zeta basis on every atom moved 21 smaller cases' barriers by 1.2 kJ/mol (1.4%) on average, and by at most 4. The forces leave out the grid's response. Adding it, on a finer grid, moved 34 structures' free energies by 0.3 kJ/mol on average (0.4% of a typical barrier), and by at most 3.", "separate_reactants": {"about": "The zero of every level is the cluster alone at 1 mol/L, and the etchant together with its waters at 1 mol/L, each in the continuum.", "cluster": {"centre": "Ge2", "centre's_charge": 1.8, "centre's_neighbours": [{"atoms": "Ge2–O5", "group": "O(Si), which leaves", "length_ang": 1.762, "bond_order": 0.74, "charge": -0.98, "hydrogen_bonds_accepted": 0}, {"atoms": "Ge2–O1", "group": "OH", "length_ang": 1.772, "bond_order": 0.78, "charge": -0.86, "hydrogen_bonds_accepted": 0, "angle_from_the_leaving_atom": 102}, {"atoms": "Ge2–O3", "group": "OH", "length_ang": 1.771, "bond_order": 0.78, "charge": -0.87, "hydrogen_bonds_accepted": 0, "angle_from_the_leaving_atom": 113}, {"atoms": "Ge2–O4", "group": "OH", "length_ang": 1.771, "bond_order": 0.78, "charge": -0.87, "hydrogen_bonds_accepted": 0, "angle_from_the_leaving_atom": 112}], "highest_filled_eV": -11.138, "lowest_empty_eV": 0.47, "imaginary_modes_counted_as_real_per_cm": ["2i"]}, "etchant_with_its_waters": {"molecules": "H₃O⁺ + 3 H₂O", "highest_filled_eV": -12.24, "imaginary_modes_counted_as_real_per_cm": ["30i"]}}, "mechanism": "associative: the centre takes a new group, and the bond breaks afterwards", "lowest_path_found": [{"point": "the reactants' complex", "molecules": "GeSiH₆O₄ + H₃O⁺ + 3 H₂O", "energy_without_thermal_terms_by_ωB97M-V_kJ_per_mol": -40.4, "centre": "Ge2", "centre's_charge": 1.81, "centre's_neighbours": [{"atoms": "Ge2–O5", "group": "O(Si), which leaves", "length_ang": 1.76, "bond_order": 0.75, "charge": -0.98, "hydrogen_bonds_accepted": 0}, {"atoms": "Ge2–O1", "group": "OH", "length_ang": 1.781, "bond_order": 0.75, "charge": -0.83, "hydrogen_bonds_accepted": 1, "angle_from_the_leaving_atom": 109}, {"atoms": "Ge2–O3", "group": "OH", "length_ang": 1.777, "bond_order": 0.75, "charge": -0.83, "hydrogen_bonds_accepted": 1, "angle_from_the_leaving_atom": 110}, {"atoms": "Ge2–O4", "group": "OH", "length_ang": 1.755, "bond_order": 0.82, "charge": -0.87, "hydrogen_bonds_accepted": 0, "angle_from_the_leaving_atom": 107}], "imaginary_modes_counted_as_real_per_cm": ["9i"]}, {"point": "saddle 1", "what": "Between the two ends of its descents, Ge2–O8 forms.", "unstable_mode_per_cm": "57i", "that_mode_mostly_changes": ["Ge2–O8"], "free_energy_at_25_C_kJ_per_mol": {"ωB97M-V": 49.3, "PBE0-D3(BJ)": 49.3, "r²SCAN-D4": 44.3, "LC-ωPBE-D3(BJ)": 55.2, "CCSD(T)": 56.2, "ωB97M-V in C-PCM": 53.0}, "energy_without_thermal_terms_by_ωB97M-V_kJ_per_mol": -28.2, "centre": "Ge2", "centre's_charge": 1.77, "centre's_neighbours": [{"atoms": "Ge2–O5", "group": "O(Si), which leaves", "length_ang": 1.792, "bond_order": 0.69, "charge": -0.96, "hydrogen_bonds_accepted": 1}, {"atoms": "Ge2–O1", "group": "OH", "length_ang": 1.768, "bond_order": 0.8, "charge": -0.85, "hydrogen_bonds_accepted": 0, "angle_from_the_leaving_atom": 101}, {"atoms": "Ge2–O3", "group": "OH", "length_ang": 1.787, "bond_order": 0.74, "charge": -0.81, "hydrogen_bonds_accepted": 1, "angle_from_the_leaving_atom": 100}, {"atoms": "Ge2–O4", "group": "OH", "length_ang": 1.784, "bond_order": 0.74, "charge": -0.83, "hydrogen_bonds_accepted": 1, "angle_from_the_leaving_atom": 104}, {"atoms": "Ge2–O8", "group": "OH₂", "length_ang": 2.565, "bond_order": 0.14, "charge": -0.74, "hydrogen_bonds_accepted": 0, "angle_from_the_leaving_atom": 179}]}, {"point": "intermediate 1", "what": "an adduct", "molecules": "GeSiH₈O₅ + H₃O⁺ + 2 H₂O", "free_energy_at_25_C_kJ_per_mol": {"ωB97M-V": 46.2, "PBE0-D3(BJ)": 46.5, "r²SCAN-D4": 39.2, "LC-ωPBE-D3(BJ)": 52.4, "CCSD(T)": 59.6, "ωB97M-V in C-PCM": 52.6}, "energy_without_thermal_terms_by_ωB97M-V_kJ_per_mol": -39.1, "centre": "Ge2", "centre's_charge": 1.75, "centre's_neighbours": [{"atoms": "Ge2–O5", "group": "O(Si), which leaves", "length_ang": 1.82, "bond_order": 0.65, "charge": -1.0, "hydrogen_bonds_accepted": 0}, {"atoms": "Ge2–O1", "group": "OH", "length_ang": 1.784, "bond_order": 0.77, "charge": -0.86, "hydrogen_bonds_accepted": 0, "angle_from_the_leaving_atom": 99}, {"atoms": "Ge2–O3", "group": "OH", "length_ang": 1.798, "bond_order": 0.72, "charge": -0.83, "hydrogen_bonds_accepted": 1, "angle_from_the_leaving_atom": 95}, {"atoms": "Ge2–O4", "group": "OH", "length_ang": 1.815, "bond_order": 0.68, "charge": -0.82, "hydrogen_bonds_accepted": 1, "angle_from_the_leaving_atom": 96}, {"atoms": "Ge2–O8", "group": "OH₂", "length_ang": 2.13, "bond_order": 0.32, "charge": -0.69, "hydrogen_bonds_accepted": 0, "angle_from_the_leaving_atom": 180}]}, {"point": "saddle 2", "what": "Between the two ends of its descents, H18 moves from O9 to O5.", "unstable_mode_per_cm": "390i", "that_mode_mostly_changes": ["O9–H18", "O5–H18"], "free_energy_at_25_C_kJ_per_mol": {"ωB97M-V": 50.6, "PBE0-D3(BJ)": 53.4, "r²SCAN-D4": 44.9, "LC-ωPBE-D3(BJ)": 56.6, "CCSD(T)": 61.8, "ωB97M-V in C-PCM": 49.6}, "energy_without_thermal_terms_by_ωB97M-V_kJ_per_mol": -16.5, "note": "By ωB97M-V, with the thermal terms, it lies under a neighbouring minimum, and so is no barrier from that side.", "centre": "Ge2", "centre's_charge": 1.74, "centre's_neighbours": [{"atoms": "Ge2–O5", "group": "OH(Si), which leaves", "length_ang": 1.921, "bond_order": 0.48, "charge": -0.87, "hydrogen_bonds_accepted": 0}, {"atoms": "Ge2–O1", "group": "OH", "length_ang": 1.784, "bond_order": 0.76, "charge": -0.87, "hydrogen_bonds_accepted": 0, "angle_from_the_leaving_atom": 91}, {"atoms": "Ge2–O3", "group": "OH", "length_ang": 1.776, "bond_order": 0.77, "charge": -0.86, "hydrogen_bonds_accepted": 0, "angle_from_the_leaving_atom": 89}, {"atoms": "Ge2–O4", "group": "OH", "length_ang": 1.775, "bond_order": 0.78, "charge": -0.88, "hydrogen_bonds_accepted": 0, "angle_from_the_leaving_atom": 97}, {"atoms": "Ge2–O7", "group": "OH₂", "length_ang": 2.109, "bond_order": 0.34, "charge": -0.69, "hydrogen_bonds_accepted": 0, "angle_from_the_leaving_atom": 178}], "other_changing_bonds": [{"atoms": "O5–H18", "length_ang": 1.176, "bond_order": 0.44}, {"atoms": "O9–H18", "length_ang": 1.237, "bond_order": 0.39}]}, {"point": "intermediate 2", "what": "an adduct", "molecules": "GeSiH₉O₅⁺ + 3 H₂O", "free_energy_at_25_C_kJ_per_mol": {"ωB97M-V": 56.4, "r²SCAN-D4": 50.1, "LC-ωPBE-D3(BJ)": 63.6, "CCSD(T)": 68.8, "ωB97M-V in C-PCM": 59.5}, "energy_without_thermal_terms_by_ωB97M-V_kJ_per_mol": -22.1, "centre": "Ge2", "centre's_charge": 1.75, "centre's_neighbours": [{"atoms": "Ge2–O5", "group": "OH(Si), which leaves", "length_ang": 1.996, "bond_order": 0.41, "charge": -0.83, "hydrogen_bonds_accepted": 0}, {"atoms": "Ge2–O1", "group": "OH", "length_ang": 1.778, "bond_order": 0.77, "charge": -0.86, "hydrogen_bonds_accepted": 0, "angle_from_the_leaving_atom": 91}, {"atoms": "Ge2–O3", "group": "OH", "length_ang": 1.772, "bond_order": 0.78, "charge": -0.85, "hydrogen_bonds_accepted": 0, "angle_from_the_leaving_atom": 88}, {"atoms": "Ge2–O4", "group": "OH₂", "length_ang": 1.986, "bond_order": 0.43, "charge": -0.68, "hydrogen_bonds_accepted": 0, "angle_from_the_leaving_atom": 176}, {"atoms": "Ge2–O10", "group": "OH", "length_ang": 1.794, "bond_order": 0.73, "charge": -0.84, "hydrogen_bonds_accepted": 1, "angle_from_the_leaving_atom": 90}]}, {"point": "saddle 3", "what": "Between the two ends of its descents, Ge2–O5 breaks and H20 moves from O8 to O10.", "unstable_mode_per_cm": "454i", "that_mode_mostly_changes": ["O10–H20", "O8–H20"], "free_energy_at_25_C_kJ_per_mol": {"ωB97M-V": 59.4, "r²SCAN-D4": 54.1, "LC-ωPBE-D3(BJ)": 65.0, "CCSD(T)": 68.7, "ωB97M-V in C-PCM": 60.5}, "energy_without_thermal_terms_by_ωB97M-V_kJ_per_mol": -4.6, "centre": "Ge2", "centre's_charge": 1.77, "centre's_neighbours": [{"atoms": "Ge2–O5", "group": "OH(Si), which leaves", "length_ang": 2.524, "bond_order": 0.14, "charge": -0.88, "hydrogen_bonds_accepted": 0}, {"atoms": "Ge2–O1", "group": "OH", "length_ang": 1.775, "bond_order": 0.78, "charge": -0.86, "hydrogen_bonds_accepted": 0, "angle_from_the_leaving_atom": 78}, {"atoms": "Ge2–O3", "group": "OH", "length_ang": 1.758, "bond_order": 0.83, "charge": -0.86, "hydrogen_bonds_accepted": 0, "angle_from_the_leaving_atom": 86}, {"atoms": "Ge2–O4", "group": "OH", "length_ang": 1.761, "bond_order": 0.79, "charge": -0.86, "hydrogen_bonds_accepted": 0, "angle_from_the_leaving_atom": 82}, {"atoms": "Ge2–O8", "group": "OH₂", "length_ang": 1.869, "bond_order": 0.56, "charge": -0.73, "hydrogen_bonds_accepted": 0, "angle_from_the_leaving_atom": 176}], "other_changing_bonds": [{"atoms": "O8–H20", "length_ang": 1.183, "bond_order": 0.44}, {"atoms": "O10–H20", "length_ang": 1.234, "bond_order": 0.39}]}, {"point": "the products' complex", "molecules": "GeH₄O₄ + SiH₄O + H₃O⁺ + 2 H₂O", "energy_without_thermal_terms_by_ωB97M-V_kJ_per_mol": -28.9, "centre": "Ge2", "centre's_charge": 1.81, "centre's_neighbours": [{"atoms": "Ge2–O5", "group": "OH(Si), which leaves", "length_ang": 4.419, "bond_order": 0, "charge": -0.88, "hydrogen_bonds_accepted": 1}, {"atoms": "Ge2–O1", "group": "OH", "length_ang": 1.767, "bond_order": 0.81, "charge": -0.86, "hydrogen_bonds_accepted": 0}, {"atoms": "Ge2–O3", "group": "OH", "length_ang": 1.752, "bond_order": 0.83, "charge": -0.87, "hydrogen_bonds_accepted": 0}, {"atoms": "Ge2–O4", "group": "OH", "length_ang": 1.784, "bond_order": 0.74, "charge": -0.84, "hydrogen_bonds_accepted": 1}, {"atoms": "Ge2–O8", "group": "OH", "length_ang": 1.799, "bond_order": 0.7, "charge": -0.82, "hydrogen_bonds_accepted": 1}]}], "barrier": {"range_over_the_methods_kJ_per_mol": 14.7, "that_range_as_percent_of_ωB97M-V's_barrier": 25, "by_ωB97M-V_it_runs": "from the separate reactants to saddle 3", "its_parts_by_ωB97M-V_kJ_per_mol": {"energy_in_a_vacuum": -38.7, "the_continuum": 34.1, "zero_point_energy": 3.8, "thermal_enthalpy": -4.2, "minus_T_times_entropy": 64.5}, "the_same_rise_by_the_structures'_B3LYP-D4_kJ_per_mol": 58.9}, "rates": [{"celsius": 25, "barrier_by_ωB97M-V_kJ_per_mol": 59.4, "log10_of_the_rate_per_second_with_1_mol_per_L_of_etchant": {"ωB97M-V": 2.4, "PBE0-D3(BJ)": 2.3, "r²SCAN-D4": 3.3, "LC-ωPBE-D3(BJ)": 1.4, "CCSD(T)": 0.7, "ωB97M-V in C-PCM": 2.2}, "log10_of_the_dilute_rate_constant_from_the_separate_reactants_by_ωB97M-V_L_per_mol_s": 2.4}, {"celsius": 80, "barrier_by_ωB97M-V_kJ_per_mol": 71.0, "log10_of_the_rate_per_second_with_1_mol_per_L_of_etchant": {"ωB97M-V": 2.4, "PBE0-D3(BJ)": 2.2, "r²SCAN-D4": 3.1, "LC-ωPBE-D3(BJ)": 1.5, "CCSD(T)": 0.9, "ωB97M-V in C-PCM": 2.2}}, {"celsius": 160, "barrier_by_ωB97M-V_kJ_per_mol": 87.6, "log10_of_the_rate_per_second_with_1_mol_per_L_of_etchant": {"ωB97M-V": 2.4, "PBE0-D3(BJ)": 2.2, "r²SCAN-D4": 3.0, "LC-ωPBE-D3(BJ)": 1.7, "CCSD(T)": 1.2, "ωB97M-V in C-PCM": 2.2}}], "another_path": {"mechanism": "associative: the centre takes a new group, and the bond breaks afterwards", "points": ["the reactants' complex", "saddle 1", "intermediate 1", "saddle 2", "intermediate 2", {"point": "saddle 4", "what": "Between the two ends of its descents, H24 moves from O10 to O9.", "unstable_mode_per_cm": "399i", "that_mode_mostly_changes": ["O10–H24", "O9–H24"], "free_energy_at_25_C_kJ_per_mol": {"ωB97M-V": 55.3, "PBE0-D3(BJ)": 54.6, "r²SCAN-D4": 45.4, "LC-ωPBE-D3(BJ)": 57.9, "CCSD(T)": 68.9, "ωB97M-V in C-PCM": 57.5}, "energy_without_thermal_terms_by_ωB97M-V_kJ_per_mol": -12.6, "note": "By ωB97M-V, with the thermal terms, it lies under a neighbouring minimum, and so is no barrier from that side.", "centre": "Ge2", "centre's_charge": 1.75, "centre's_neighbours": [{"atoms": "Ge2–O5", "group": "OH(Si), which leaves", "length_ang": 2.072, "bond_order": 0.35, "charge": -0.83, "hydrogen_bonds_accepted": 0}, {"atoms": "Ge2–O1", "group": "OH", "length_ang": 1.797, "bond_order": 0.72, "charge": -0.83, "hydrogen_bonds_accepted": 1, "angle_from_the_leaving_atom": 89}, {"atoms": "Ge2–O3", "group": "OH", "length_ang": 1.782, "bond_order": 0.76, "charge": -0.87, "hydrogen_bonds_accepted": 0, "angle_from_the_leaving_atom": 89}, {"atoms": "Ge2–O4", "group": "OH", "length_ang": 1.784, "bond_order": 0.75, "charge": -0.85, "hydrogen_bonds_accepted": 0, "angle_from_the_leaving_atom": 83}, {"atoms": "Ge2–O10", "group": "OH", "length_ang": 1.891, "bond_order": 0.55, "charge": -0.77, "hydrogen_bonds_accepted": 1, "angle_from_the_leaving_atom": 178}], "other_changing_bonds": [{"atoms": "O9–H24", "length_ang": 1.162, "bond_order": 0.46}, {"atoms": "O10–H24", "length_ang": 1.258, "bond_order": 0.37}]}, {"point": "intermediate 3", "what": "an adduct", "molecules": "GeSiH₈O₅ + H₃O⁺ + 2 H₂O", "free_energy_at_25_C_kJ_per_mol": {"PBE0-D3(BJ)": 59.6, "r²SCAN-D4": 50.5, "LC-ωPBE-D3(BJ)": 62.9, "CCSD(T)": 73.2, "ωB97M-V in C-PCM": 62.8}, "energy_without_thermal_terms_by_ωB97M-V_kJ_per_mol": -12.8, "centre": "Ge2", "centre's_charge": 1.75, "centre's_neighbours": [{"atoms": "Ge2–O5", "group": "OH(Si), which leaves", "length_ang": 2.108, "bond_order": 0.32, "charge": -0.84, "hydrogen_bonds_accepted": 0}, {"atoms": "Ge2–O1", "group": "OH", "length_ang": 1.801, "bond_order": 0.71, "charge": -0.83, "hydrogen_bonds_accepted": 1, "angle_from_the_leaving_atom": 87}, {"atoms": "Ge2–O3", "group": "OH", "length_ang": 1.783, "bond_order": 0.76, "charge": -0.87, "hydrogen_bonds_accepted": 0, "angle_from_the_leaving_atom": 88}, {"atoms": "Ge2–O4", "group": "OH", "length_ang": 1.786, "bond_order": 0.75, "charge": -0.85, "hydrogen_bonds_accepted": 0, "angle_from_the_leaving_atom": 82}, {"atoms": "Ge2–O10", "group": "OH", "length_ang": 1.866, "bond_order": 0.59, "charge": -0.8, "hydrogen_bonds_accepted": 1, "angle_from_the_leaving_atom": 178}]}, {"point": "saddle 5", "what": "Between the two ends of its descents, Ge2–O5 breaks.", "unstable_mode_per_cm": "74i", "that_mode_mostly_changes": ["Ge2–O5"], "free_energy_at_25_C_kJ_per_mol": {"ωB97M-V": 65.3, "PBE0-D3(BJ)": 65.8, "r²SCAN-D4": 58.5, "LC-ωPBE-D3(BJ)": 71.1, "CCSD(T)": 75.8, "ωB97M-V in C-PCM": 66.0}, "energy_without_thermal_terms_by_ωB97M-V_kJ_per_mol": -10.7, "centre": "Ge2", "centre's_charge": 1.75, "centre's_neighbours": [{"atoms": "Ge2–O5", "group": "OH(Si), which leaves", "length_ang": 2.358, "bond_order": 0.2, "charge": -0.86, "hydrogen_bonds_accepted": 0}, {"atoms": "Ge2–O1", "group": "OH", "length_ang": 1.777, "bond_order": 0.77, "charge": -0.86, "hydrogen_bonds_accepted": 0, "angle_from_the_leaving_atom": 82}, {"atoms": "Ge2–O3", "group": "OH", "length_ang": 1.783, "bond_order": 0.75, "charge": -0.84, "hydrogen_bonds_accepted": 1, "angle_from_the_leaving_atom": 86}, {"atoms": "Ge2–O4", "group": "OH", "length_ang": 1.783, "bond_order": 0.76, "charge": -0.85, "hydrogen_bonds_accepted": 0, "angle_from_the_leaving_atom": 78}, {"atoms": "Ge2–O8", "group": "OH", "length_ang": 1.836, "bond_order": 0.64, "charge": -0.81, "hydrogen_bonds_accepted": 1, "angle_from_the_leaving_atom": 175}]}, "the products' complex"], "barrier_at_25_C_kJ_per_mol": {"ωB97M-V": 65.3, "PBE0-D3(BJ)": 65.8, "r²SCAN-D4": 58.5, "LC-ωPBE-D3(BJ)": 71.1, "CCSD(T)": 75.8, "ωB97M-V in C-PCM": 66.0}}, "net_reaction": {"about": "That bond's reaction with the neutral reagent, between separate molecules in the continuum with no explicit water, each at 1 mol/L but for water, which is pure. Against eight measured equilibria, ωB97M-V's net reactions are 28 kJ/mol (109%) too favourable for the four in which HF replaces a borate's OH, and 6 (47%) off on average for the rest.", "smiles": "O + [OH][Ge]([OH])([OH])[O][SiH3] >> O[SiH3] + [OH][Ge]([OH])([OH])[OH]", "free_energy_at_25_C_kJ_per_mol": {"ωB97M-V": 0.3, "PBE0-D3(BJ)": 0.3, "r²SCAN-D4": -0.8, "LC-ωPBE-D3(BJ)": 1.9, "CCSD(T)": 1.5, "ωB97M-V in C-PCM": 1.9}, "energy_without_thermal_terms_by_ωB97M-V_kJ_per_mol": 11.6}, "other_saddles_or_held_points": {"about": "These are the structures' own B3LYP-D4 energies, with no thermal terms, above the reactants' complex. None is on the paths above.", "list": [{"between": ["the products' complex", "intermediate 1"], "is_a_saddle": true, "energy_kJ_per_mol": 66.1, "changing_bonds_ang": ["Ge–O 1.99", "O–H 1.20", "O–H 1.37", "O–H 1.22", "O–H 1.09"]}]}, "starts_in_the_search": 9864, "series": ["Ge–OSiH₃, with OH or F on the centre, in which what changes is the number of F groups on the centre", "Ge(OH)₃–OSiH₃ with each etchant"], "structures_ang": {"the separate cluster": ["O 1.865 -1.162 -1.121", "Ge 0.266 -0.451 -0.840", "O -0.191 0.815 -1.991", "O -1.086 -1.580 -1.021", "O 0.420 0.152 0.808", "Si -0.483 0.978 1.921", "H 1.944 -1.561 -2.004", "H 0.478 1.516 -2.065", "H -0.996 -2.368 -0.460", "H -0.630 2.396 1.510", "H 0.240 0.899 3.210", "H -1.827 0.366 2.054"], "the reactants' complex": ["O -0.860 -1.729 0.065", "Ge 0.714 -1.017 -0.364", "O 0.453 -0.135 -1.884", "O 1.408 0.080 0.817", "O 1.882 -2.310 -0.612", "Si 3.374 -2.747 -0.042", "O -0.738 2.322 -1.888", "O -0.280 1.804 2.133", "O -3.125 -0.201 0.133", "O -2.090 2.119 0.256", "H -0.810 -2.357 0.807", "H 0.119 -0.694 -2.606", "H 0.767 0.684 1.268", "H 4.382 -1.716 -0.389", "H 3.721 -4.032 -0.690", "H 3.335 -2.917 1.431", "H -0.253 1.461 -1.928", "H -2.344 -0.805 0.074", "H -0.053 3.008 -1.845", "H 0.178 2.619 2.398", "H -0.631 1.427 2.957", "H -2.548 1.191 0.186", "H -3.638 -0.353 -0.676", "H -1.424 2.049 1.010", "H -1.540 2.248 -0.613"], "saddle 1": ["O -2.753 -0.565 0.003", "Ge -1.023 -0.226 -0.135", "O -0.521 1.452 -0.492", "O 0.005 -1.425 -0.966", "O -0.526 -0.340 1.583", "Si -1.353 -0.683 2.983", "O 2.351 -0.412 -2.019", "O -1.776 -0.075 -2.582", "O 2.124 1.531 -0.390", "O 2.187 0.272 1.819", "H -3.175 -0.650 -0.868", "H -0.820 1.737 -1.372", "H 0.292 -2.121 -0.350", "H -0.358 -0.617 4.077", "H -2.426 0.313 3.212", "H -1.945 -2.041 2.918", "H 1.496 -0.841 -1.775", "H 1.129 1.665 -0.449", "H 2.309 0.795 -1.095", "H -1.046 -0.209 -3.208", "H -2.252 0.704 -2.913", "H 1.234 0.020 1.837", "H 2.248 1.072 0.531", "H 2.329 0.817 2.608", "H 2.271 -0.174 -2.957"], "intermediate 1": ["O -2.999 -0.546 0.422", "Ge -1.220 -0.401 0.409", "O -0.406 1.167 0.743", "O -0.281 -1.635 -0.532", "O -0.878 -1.125 2.043", "Si -0.164 -0.584 3.418", "O 1.838 -0.559 -1.553", "O -1.624 0.445 -1.503", "O 2.320 0.976 0.408", "O 0.482 1.016 -3.143", "H -3.284 -0.945 1.261", "H -0.648 1.859 0.106", "H -0.002 -2.347 0.070", "H -0.221 -1.681 4.416", "H 1.259 -0.221 3.188", "H -0.866 0.603 3.973", "H 1.034 -1.072 -1.186", "H 1.374 1.109 0.663", "H 2.135 0.047 -0.761", "H -2.272 -0.054 -2.026", "H -0.862 0.642 -2.110", "H 0.382 0.754 -4.073", "H 2.733 0.538 1.169", "H 0.732 1.955 -3.159", "H 1.437 0.059 -2.242"], "saddle 2": ["O 1.208 -1.837 0.079", "Ge 0.529 -0.213 0.365", "O -0.254 0.165 1.913", "O 0.843 1.065 -0.826", "O -1.174 -0.778 -0.323", "Si -2.655 -0.818 0.475", "O 2.402 0.343 1.158", "O 1.783 1.107 3.620", "O -1.126 -1.341 -2.667", "O -0.531 1.156 -3.288", "H 2.148 -1.864 0.320", "H 0.344 0.511 2.609", "H 0.253 1.056 -1.612", "H -2.585 -1.729 1.636", "H -3.053 0.542 0.892", "H -3.609 -1.342 -0.529", "H 2.837 1.027 0.621", "H -1.148 -1.097 -1.455", "H 2.360 0.687 2.094", "H 1.835 2.041 3.879", "H 2.101 0.603 4.386", "H -0.885 -0.459 -3.072", "H -0.394 -1.951 -2.862", "H -1.304 1.733 -3.402", "H 0.075 1.391 -4.009"], "intermediate 2": ["O 0.933 1.125 -1.010", "Ge -0.307 0.968 0.254", "O -0.497 2.207 1.507", "O -1.518 1.828 -1.065", "O 0.969 0.024 1.463", "Si 1.560 0.449 2.993", "O 1.716 -1.979 0.154", "O -1.304 0.404 -3.188", "O -0.306 -1.870 -1.807", "O -1.412 -0.445 0.290", "H 1.790 0.774 -0.720", "H -1.015 2.974 1.214", "H -2.447 1.887 -0.782", "H 2.493 -0.637 3.360", "H 0.427 0.521 3.936", "H 2.260 1.745 2.895", "H 1.316 -0.853 0.984", "H 1.069 -2.042 -0.590", "H 1.647 -2.820 0.634", "H -0.935 -0.446 -2.850", "H -2.145 0.170 -3.611", "H -0.674 -2.724 -2.083", "H -0.889 -1.549 -1.082", "H -1.230 -1.010 1.060", "H -1.503 1.300 -1.953"], "saddle 3": ["O -1.426 0.905 0.740", "Ge -0.054 -0.210 0.882", "O -0.296 -1.817 1.554", "O 1.284 -0.090 -0.256", "O -1.245 -1.099 -1.158", "Si -0.553 -1.029 -2.674", "O 1.982 2.554 -0.655", "O 0.747 0.568 2.381", "O -2.168 -3.275 0.092", "O 1.926 2.643 2.005", "H -1.974 0.637 -0.019", "H -0.958 -2.372 1.081", "H 1.528 0.846 -0.454", "H -1.549 -1.488 -3.675", "H 0.649 -1.891 -2.765", "H -0.204 0.384 -2.919", "H 1.327 3.092 -1.128", "H -1.700 -1.932 -0.873", "H 2.830 2.729 -1.096", "H 1.306 1.600 2.231", "H 0.183 0.613 3.173", "H -1.940 -4.167 -0.214", "H -3.082 -3.332 0.414", "H 1.973 2.726 1.009", "H 1.413 3.404 2.325"], "the products' complex": ["O 1.361 1.100 3.410", "Ge 1.093 0.425 1.799", "O 0.647 1.809 0.822", "O 2.520 -0.361 1.073", "O -1.894 0.093 -1.441", "Si -3.085 0.893 -0.589", "O -0.558 -1.915 -0.505", "O -0.140 -0.884 1.849", "O 0.503 1.160 -1.826", "O 1.756 -1.260 -1.413", "H 1.495 0.416 4.087", "H 0.607 1.613 -0.150", "H 2.887 -1.070 1.629", "H -4.275 0.015 -0.625", "H -2.665 1.118 0.815", "H -3.373 2.196 -1.234", "H -0.439 -1.608 0.456", "H -1.168 -1.209 -0.916", "H -1.062 0.594 -1.677", "H 0.361 -1.765 -0.935", "H -0.967 -0.612 2.286", "H 1.070 0.360 -1.912", "H 0.770 1.773 -2.528", "H 2.215 -1.022 -0.571", "H 2.342 -1.860 -1.901"], "saddle 4": ["O -1.002 -0.288 0.923", "Ge -0.200 -0.611 -0.652", "O 1.566 -0.398 -0.746", "O -1.217 -0.842 -2.100", "O -0.448 1.390 -1.129", "Si -1.126 2.064 -2.525", "O 0.654 -0.908 3.031", "O 0.608 2.900 0.652", "O 1.443 -2.940 1.651", "O 0.062 -2.445 -0.273", "H -1.379 0.606 0.968", "H 1.808 0.519 -0.953", "H -1.255 -1.773 -2.374", "H -0.417 1.551 -3.713", "H -0.917 3.522 -2.384", "H -2.568 1.754 -2.579", "H 0.224 3.791 0.684", "H 0.143 -1.135 3.824", "H -0.008 -0.607 2.362", "H 0.452 2.527 1.535", "H -0.052 2.025 -0.427", "H 1.215 -2.173 2.285", "H 2.384 -2.857 1.421", "H 0.799 -2.728 0.706", "H -0.767 -2.943 -0.185"], "intermediate 3": ["O -1.010 -0.070 1.093", "Ge -0.329 -0.836 -0.387", "O 1.403 -0.588 -0.736", "O -1.466 -1.443 -1.624", "O -0.715 0.990 -1.369", "Si -1.655 1.285 -2.738", "O 0.501 2.940 -0.215", "O 0.886 0.033 3.065", "O 1.684 -2.245 2.306", "O 0.064 -2.456 0.451", "H -1.436 0.780 0.899", "H 1.557 0.222 -1.247", "H -1.530 -2.411 -1.608", "H -1.126 0.511 -3.880", "H -1.526 2.737 -2.997", "H -3.063 0.936 -2.462", "H 1.510 0.755 2.891", "H 0.564 2.751 0.736", "H 1.422 3.018 -0.514", "H 0.171 0.127 2.385", "H -0.233 1.778 -0.931", "H 1.458 -1.294 2.668", "H 2.590 -2.224 1.951", "H 1.003 -2.386 1.481", "H -0.726 -2.912 0.783"], "saddle 5": ["O -0.465 1.850 0.085", "Ge 0.617 0.554 -0.469", "O 0.642 -0.953 0.485", "O 1.052 0.412 -2.192", "O -1.387 -0.271 -1.397", "Si -1.856 -0.090 -2.996", "O -1.650 -2.475 0.054", "O 2.120 1.353 0.219", "O 0.965 -0.506 3.154", "O 2.106 1.673 2.709", "H -1.388 1.630 -0.119", "H -0.117 -1.562 0.344", "H 1.872 0.898 -2.381", "H -1.082 -0.979 -3.891", "H -1.647 1.329 -3.344", "H -3.295 -0.438 -3.088", "H -2.297 -2.558 0.772", "H -1.668 -1.098 -0.920", "H -1.632 -3.338 -0.390", "H 2.139 1.612 1.661", "H 2.943 0.902 -0.032", "H 0.783 -0.751 2.209", "H 0.096 -0.430 3.579", "H 1.557 2.441 2.950", "H 1.594 0.793 2.998"]}, "run_times": ["search by a learned potential (OrbMol-v2) plus a model of solvation (25 atoms): 927 s on 32 vCPUs (AMD EPYC).", "convergence of saddles, with the descents to their ends, by B3LYP-D4 in C-PCM water, in PySCF, 6 runs (25 atoms): 542 to 755 s each on 8 vCPUs (AMD EPYC).", "relaxation of the lowest candidates by B3LYP-D4 in C-PCM water, in PySCF, 5 runs (25 atoms): 364 to 652 s each on 8 vCPUs (AMD EPYC).", "vibrations by B3LYP-D4 in C-PCM water, in PySCF, 10 runs (25 atoms): 584 to 902 s each on 16 vCPUs (AMD EPYC, Intel Xeon).", "search by a learned potential (OrbMol-v2) plus a model of solvation, 2 runs (12 to 13 atoms): 72 to 310 s each on 16 vCPUs (AMD EPYC).", "relaxation of the lowest candidates by B3LYP-D4 in C-PCM water, in PySCF, 5 runs (3 to 13 atoms): 17 to 307 s each on 4 vCPUs (AMD EPYC, Intel Xeon).", "vibrations by B3LYP-D4 in C-PCM water, in PySCF, 5 runs (3 to 13 atoms): 7 to 275 s each on 4 vCPUs (AMD EPYC, Intel Xeon).", "search by a learned potential (OrbMol-v2) plus a model of solvation, 3 runs (3 to 9 atoms): 10 to 198 s each on 4 vCPUs (AMD EPYC, Intel Xeon).", "def2-TZVPD single points in PySCF, in four functionals in SMD water, and in ωB97M-V also in C-PCM and a vacuum, 15 runs (3 to 25 atoms): 18 to 940 s each on 4 vCPUs (AMD EPYC, Intel Xeon)."]}